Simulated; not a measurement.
{"formula": "Ca2Mn2O2SeS", "space_group": "Cm", "property": "Bader charges", "method": {"name": "r²SCAN, with Bader's analysis of the density", "program": "our DFT code", "known_error": "In our tests on over 100 crystals, our DFT code's and VASP's mean charges of an element differed by 0.01 e in the median, and by about 0.3 e at most, in perchlorates, where our DFT code's match a calculation with all the electrons."}, "notes": ["Sites are numbered by element in the order of the structure's list, and are given only where an element's atoms differ by 0.05 e or more.", "A Bader charge is not an oxidation state: in a salt it's usually smaller, and in an alloy it also counts how the atoms share the space.", "Our own script averages the atoms' charges, and gives any maximum of the density on a bond between two like atoms of a non-metal or metalloid to those atoms.", "The remaining notes are on the crystal's structure and ground state.", "r²SCAN can choose the wrong magnetic order, or give one to a crystal that really has none."], "caution": "The crystal's structure or ground state is in some doubt; see the notes after the results.", "values": {"mean_charges_e": {"Ca": 1.54, "Mn": 1.27, "O": -1.42, "Se": -1.36, "S": -1.42}, "charges_of_unlike_sites_e": {"Mn1": 1.29, "Mn2": 1.24}, "mean_basin_volumes_Å3": {"Ca": 13.1, "Mn": 13.4, "O": 16.1, "Se": 34.1, "S": 31.1}}, "structure": {"cell": {"a": 13.447, "b": 3.821, "c": 5.857, "beta": 89.86}, "sites": [["Ca", "2a", 0, 0, 0], ["Ca", "2a", 0.3273, 0, 0.4977], ["Mn", "2a", 0.6029, 0, 0.596], ["Mn", "2a", 0.711, 0, 0.115], ["O", "2a", 0.5892, 0, 0.9367], ["O", "2a", 0.7339, 0, 0.4481], ["Se", "2a", 0.3263, 0, 0.9927], ["S", "2a", -0.0029, 0, 0.4937]], "relaxed_in": "r²SCAN", "starting_structure": "a calculated one from the Open Quantum Materials Database"}, "ground_state": {"method": "r²SCAN", "program": "our DFT code", "energy_above_hull_meV_per_atom": 0, "magnetic_order": "antiferromagnetic"}, "notes_on_the_results": {"notes": ["The remaining notes are on the crystal's structure and ground state.", "Without a U, the gap in r²SCAN of a compound with moments on an open d shell can be several times too narrow."]}, "run_times": {"this_property": ["Our DFT code, r²SCAN single point with Bader charges (16 atoms, 144 k-points, spin-polarised): 81 s on 16 vCPUs (AMD EPYC)."]}}